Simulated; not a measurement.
{"formula": "CaRuRhB2", "space_group": "I-4m2", "property": "orbital make-up of the electronic states", "method": {"name": "r²SCAN, with Löwdin's projections of the states", "program": "our DFT code", "known_error": "In our tests on 61 crystals, our DFT code and VASP agreed within 0.05 eV on a centre and 1 point on a share nine times in ten, but another choice of orbitals often changes a share by 10 to 60% of itself, and typically moves a centre by 0.1 eV, or by 0.3 for an early metal's d and 0.7 for a metal's p."}, "notes": ["Our DFT code projects the states on free atoms' orbitals, made orthogonal by Löwdin's method, and our own script averages over energy, so counts and shares are approximate.", "A shell's centre is the mean energy of the middle 80% of its filled states, over all its element's atoms, and its marks are the means around their 10% and 90% points. Its count includes its share of the bonds, so a formally empty shell has one too.", "Energies are from the Fermi level, and states are counted down to −12 eV, or −17 for B 2p. A shell may have gaps between its marks, so its centre is a mean and needn't be a level. Weight in a distant band can pull a mark far out, and the centre too.", "Densities of states are of both spins, and are converged to about 5%, except beside narrow peaks and in dips. Those at the Fermi level are averaged over about 0.1 eV, so beside a steep edge they take in its tail.", "The rest of the states lies in shells that aren't named, such as most elements' outer s, or in no orbital, as between the atoms. Most metals' empty p shells aren't projected on, so their neighbours' counts and shares take in part of that weight.", "The empty d shell of Ca is projected on for the shares, and not for the counts.", "The d shell of Ca is wide enough to take in part of the neighbours' states, so its weight at the Fermi level can be too high."], "caution": "The crystal's structure or ground state is in some doubt; see the notes after the results.", "structure": {"cell": {"a": 3.948, "c": 9.78}, "sites": [["Ca", "2a", 0, 0, 0], ["Ru", "2c", 0, 0.5, 0.25], ["Rh", "2d", 0, 0.5, 0.75], ["B", "4e", 0, 0, 0.3184]], "relaxed_in": "r²SCAN", "starting_structure": "a calculated one from the Alexandria database"}, "values": {"filled_shells": {"Ru 4d": {"electrons_per_atom": 7.4, "centre_eV": -2.92, "lower_mark_eV": -6.1, "upper_mark_eV": -0.9}, "Rh 4d": {"electrons_per_atom": 8.2, "centre_eV": -3.51, "lower_mark_eV": -6.2, "upper_mark_eV": -1.3}, "B 2p": {"electrons_per_atom": 2.4, "centre_eV": -3.71, "lower_mark_eV": -5.7, "upper_mark_eV": -1.5}}, "states_at_the_fermi_level_per_eV_per_atom": 0.33, "mean_states_per_eV_per_atom_in_ranges_from_the_fermi_level": {"−1.5 to 0 eV": 0.43, "−0.3 to 0 eV": 0.4, "0 to 0.3 eV": 0.3, "0 to 1.5 eV": 0.25}, "shares_at_the_fermi_level_percent": {"Ru 4d": 29, "B 2p": 27, "Rh 4d": 18, "Ca 3d": 15, "the rest": 11}, "states_at_the_fermi_level_per_eV_per_atom_of_its_element": {"Ca 3d": 0.24, "Ru 4d": 0.47, "Rh 4d": 0.29, "B 2p": 0.22}}, "ground_state": {"method": "r²SCAN", "program": "our DFT code", "energy_above_hull_meV_per_atom": 42, "magnetic_order": "none"}, "notes_on_the_results": {"notes": ["Within 1.5 eV of the Fermi level the density of states, per eV and atom and averaged over about 0.1 eV, is highest (0.68) at −1.05 eV. Within 1.5 eV of the Fermi level it is lowest (0.005) at +0.85 eV.", "The remaining notes are on the crystal's structure and ground state.", "The crystal lies 42 meV per atom above another structure of this formula, one from our own calculations in space group C2/c."]}, "run_times": {"this_property": ["Our DFT code, r²SCAN single point with density of states, 2 runs (5 atoms, 10×10×10 k-mesh, 18×18×18 k-mesh for the density of states): 41 to 48 s each on 4 vCPUs (AMD EPYC).", "Of these, the runs added for the analysis of the shells (methods run: r²SCAN) used 2.7 vCPU-minutes.", "Of these, the runs added for the analysis of the Fermi level (methods run: r²SCAN) used 3.2 vCPU-minutes.", "A calculation may also rest on runs that weren't added for it."]}}